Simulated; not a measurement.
{"formula": "YAgTeS", "space_group": "R-3m", "property": "electronic permittivity and Born charges", "method": {"name": "HSE06 perturbation theory, with the ions held, on the structure from r²SCAN+rVV10", "program": "dft", "known_error": "In our tests of HSE06 on 19 crystals without moments, the electronic permittivity was typically 2% from the measured one, and at worst 35% too low."}, "notes": ["The indices and the reflectance, at normal incidence, hold well below the gap and above the vibrations, and the polarisability is by Clausius and Mossotti's relation. A single permittivity is a mean over directions, and the single index and the reflectance follow from the mean electronic permittivity. The principal indices are listed lowest first, and the birefringence is their spread.", "Tensors have x along a and y in the plane of a and b, and a Born tensor is that of the atom at its site's listed position, with a row for each direction of the field.", "The structure's stability wasn't tested in HSE06.", "The values leave out spin–orbit coupling.", "The remaining notes are on the crystal's structure and ground state.", "r²SCAN+rVV10 puts Cu's and Ag's filled d levels too high, so such a compound's gap is typically 0.6 to 1.1 eV too narrow, and can close.", "With spin–orbit coupling a gap in r²SCAN+rVV10 is usually too narrow, so it needn't be nearer the real one than the gap without."], "caution": "Some of these results are doubtful; see the notes after them.", "values": {"electronic_permittivity": 7.73, "refractive_index": 2.78, "principal_refractive_indices": [2.758, 2.758, 2.822], "birefringence": 0.064, "reflectance_below_the_gap": 0.222, "electronic_polarisability_Å3_per_formula_unit": 16.8, "electronic_permittivity_tensor": [[7.61, 0, 0], [0, 7.61, 0], [0, 0, 7.96]], "born_charges_e": [{"site": "Ag", "mean": 1.17, "tensor": [[1.21, 0, 0], [0, 1.21, 0], [0, 0, 1.09]]}, {"site": "Y", "mean": 4.08, "tensor": [[4.07, 0, 0], [0, 4.07, 0], [0, 0, 4.09]]}, {"site": "Te", "mean": -2.5, "tensor": [[-2.57, 0, 0], [0, -2.57, 0], [0, 0, -2.35]]}, {"site": "S", "mean": -2.75, "tensor": [[-2.71, 0, 0], [0, -2.71, 0], [0, 0, -2.83]]}]}, "structure": {"cell": {"a": 4.49, "c": 34.896}, "sites": [["Ag", "6c", 0, 0, 0.1886], ["Y", "6c", 0, 0, 0.3836], ["Te", "6c", 0, 0, 0.1076], ["S", "6c", 0, 0, 0.3039]], "relaxed_in": "r²SCAN+rVV10", "starting_structure": "a calculated one from the Alexandria database"}, "ground_state": {"method": "r²SCAN+rVV10", "program": "dft", "energy_above_hull_meV_per_atom": 28, "magnetic_order": "none"}, "notes_on_the_results": {"notes": ["Those differ slightly, which adds to the error of any difference between the runs, and can by itself fail a check.", "The field's first k-mesh was too coarse, so HSE06's response is from a finer one."]}, "run_times": {"this_property": ["HSE06 single point (8 atoms, 25 k-points): 10 s on 16 vCPUs (AMD EPYC).", "HSE06 DFPT permittivity and Born charges with their ground state (8 atoms, 25 k-points): 6.0 min on 16 vCPUs (AMD EPYC).", "r²SCAN DFPT permittivity and Born charges with their ground state (8 atoms, 25 k-points): 64 s on 4 vCPUs (AMD EPYC).", "r²SCAN DFPT permittivity and Born charges with their ground state (8 atoms, 100 k-points, further k-points of its own for the field's response): 24 s on 16 vCPUs (AMD EPYC).", "HSE06 DFPT permittivity and Born charges with their ground state (8 atoms, 100 k-points, further k-points of its own for the field's response): 83 s on 32 vCPUs (AMD EPYC).", "Together these used 2.6 vCPU-hours."]}}